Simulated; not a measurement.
{"material": "amorphous Sn₀.₅Ti₀.₅O₁.₄₅N₀.₃₆ on GaN", "family": "amorphous insulators on GaN and silicon carbide", "design": {"channel": "GaN", "host": "Ti", "guest": "Sn", "share": 0.5, "nitrogen": 0.2}, "what": "one cell of amorphous Sn₀.₅Ti₀.₅O₁.₄₅N₀.₃₆", "formula": "Sn19Ti19N14O55", "method": "Quenched from the melt with the learned potential PET-MAD, which also gave the vibrations, and relaxed with its cell in r²SCAN (our DFT code). The gap with vibrations is from one snapshot, so its difference from the gap at rest is noisy. A gap is at Γ. It passes over one filled level for every 20 anions, and up to as many empty ones that are spread over fewer than ten atoms. The optical permittivity is from r²SCAN in VASP.", "check_against_measurements": {"summary": "Barriers for holes were compared with 18 photoemission values from three groups, mostly of simple oxides on GaN. A change of insulator within one group's values was 0.63 eV off, against 1.03 eV for predicting no change, but among the metal oxides alone it was hardly better than predicting no change. Barriers for electrons failed the same check (1.6 eV off, no better than no change), and oxynitrides, the interface's own dipole and the other properties are unchecked.", "properties": {"barrier for holes": {"bar": "missed, with an error in a change of 0.63 eV, where 0.5 was allowed and predicting no change gives 1.03", "least_change_taken_as_resolved": "0.65 eV"}}, "failed": {"barrier for electrons": "an error in a change of 1.63 eV, against a bar of 0.50 and 1.60 for predicting no change"}}, "known_limit": "Against 12 measured cases on GaN and SiC, ten of this method's conduction edges were within about 0.8 eV, as often high as low. MgO's was about 3 eV too low, and that of an oxide of Al and Ti 1.5 eV too high. So a change in the barrier for electrons between insulators was no better than predicting none.", "caveats": ["By our own rule, a cell is partly crystallised if its cations' strongest Bragg peak is over half a perfect crystal's. Glassy ones have 0.15 to 0.4 of it, and some lie between.", "The hybrid's gaps of these glasses can miss those of real films by about 2 eV either way. Silica's is 9.9 eV against a measured 8.9 (Afanas'ev and Stesmans, 2000), and MgO's barriers on GaN are 2.3 eV for holes and 0.1 for electrons, against a measured 1.2 and 2.8 (Supardan and colleagues, 2019)."], "quench_ps": 14.7, "partly_crystallised": false, "density_g_cm3": 4.74, "optical_permittivity_zz": 4.649, "gap_ev": {"r2scan": 2.282, "hse06": 3.143, "dielectric_dependent_pbe0": 3.603, "dielectric_dependent_pbe0_with_vibrations": 3.315}, "cations": {"Sn": {"anions_around": 5.316, "median_bond_angstrom": 2.069}, "Ti": {"anions_around": 5.421, "median_bond_angstrom": 1.942}}, "largest_force_left_ev_angstrom": 0.05, "structure_from_learned_potential": {"lattice_angstrom": [[11.528, 0.0, 0.0], [0.0, 11.528, 0.0], [0.0, 0.0, 11.528]], "sites_fractional": [["Sn", 0.247, 0.8543, 0.2107], ["O", 0.3012, 0.4856, 0.638], ["O", 0.6988, 0.4378, 0.7755], ["Sn", 0.4207, 0.2186, 0.6415], ["O", 0.1265, 0.8745, 0.873], ["O", 0.9214, 0.9297, 0.0267], ["O", 0.3859, 0.9215, 0.1295], ["Ti", 0.2256, 0.1412, 0.1399], ["O", 0.159, 0.0526, 0.4837], ["O", 0.9878, 0.104, 0.8437], ["O", 0.6376, 0.9076, 0.7041], ["O", 0.3627, 0.4233, 0.3834], ["O", 0.9649, 0.4141, 0.347], ["N", 0.5321, 0.2798, 0.5013], ["Ti", 0.1233, 0.6539, 0.2848], ["Sn", 0.9331, 0.824, 0.1767], ["Ti", 0.4727, 0.7333, 0.912], ["O", 0.3704, 0.9546, 0.5411], ["Sn", 0.7984, 0.8181, 0.6601], ["Ti", 0.7768, 0.8575, 0.9513], ["O", 0.5462, 0.5748, 0.2526], ["Sn", 0.4746, 0.0106, 0.0033], ["Ti", 0.0408, 0.988, 0.9354], ["Ti", 0.7397, 0.8437, 0.3941], ["O", 0.7754, 0.6939, 0.3672], ["O", 0.9678, 0.6378, 0.2816], ["O", 0.3497, 0.624, 0.4336], ["Ti", 0.8644, 0.5603, 0.3824], ["N", 0.0613, 0.6112, 0.7549], ["O", 0.4618, 0.3434, 0.7571], ["O", 0.736, 0.6462, 0.6976], ["N", 0.7923, 0.7604, 0.0927], ["Sn", 0.5121, 0.9559, 0.2648], ["Sn", 0.6977, 0.5769, 0.8748], ["O", 0.5831, 0.0358, 0.1335], ["Ti", 0.5817, 0.656, 0.6239], ["O", 0.0079, 0.1907, 0.3378], ["N", 0.3226, 0.656, 0.8731], ["N", 0.7501, 0.3531, 0.5475], ["Ti", 0.3008, 0.0405, 0.4129], ["Sn", 0.5587, 0.4249, 0.1398], ["O", 0.272, 0.2414, 0.2821], ["Sn", 0.3681, 0.5002, 0.796], ["Sn", 0.1159, 0.3294, 0.2992], ["Ti", 0.4246, 0.2639, 0.3599], ["Ti", 0.9936, 0.5058, 0.8578], ["O", 0.7439, 0.4628, 0.3419], ["Sn", 0.642, 0.693, 0.1503], ["N", 0.1003, 0.7695, 0.1578], ["O", 0.4585, 0.763, 0.6001], ["Ti", 0.6774, 0.1849, 0.5466], ["Ti", 0.1608, 0.1993, 0.5564], ["Sn", 0.9234, 0.0424, 0.4321], ["O", 0.8652, 0.5775, 0.9049], ["Ti", 0.0511, 0.6583, 0.5959], ["O", 0.1392, 0.2863, 0.1215], ["O", 0.2998, 0.6763, 0.215], ["O", 0.1728, 0.7868, 0.374], ["O", 0.5728, 0.3097, 0.0186], ["O", 0.2472, 0.2078, 0.6859], ["N", 0.7787, 0.1548, 0.4245], ["O", 0.3693, 0.8793, 0.3472], ["N", 0.9328, 0.3853, 0.7479], ["O", 0.3584, 0.156, 0.0547], ["N", 0.4834, 0.1154, 0.8558], ["O", 0.6533, 0.7431, 0.9055], ["N", 0.9866, 0.1854, 0.5693], ["O", 0.5251, 0.6021, 0.7838], ["O", 0.0851, 0.4972, 0.986], ["Ti", 0.2566, 0.49, 0.4927], ["N", 0.1871, 0.7566, 0.6229], ["O", 0.5964, 0.958, 0.4296], ["Ti", 0.3848, 0.5651, 0.2801], ["O", 0.1265, 0.5799, 0.4613], ["O", 0.81, 0.9404, 0.5309], ["O", 0.6185, 0.8178, 0.272], ["O", 0.2173, 0.0237, 0.2606], ["O", 0.6582, 0.5383, 0.051], ["O", 0.3291, 0.1878, 0.4896], ["O", 0.4403, 0.8803, 0.8916], ["O", 0.8578, 0.8557, 0.8159], ["O", 0.5572, 0.3356, 0.2897], ["O", 0.493, 0.7138, 0.0643], ["O", 0.5765, 0.5367, 0.5285], ["O", 0.6605, 0.7774, 0.5398], ["Sn", 0.436, 0.2685, 0.9254], ["Sn", 0.2211, 0.4367, 0.0659], ["O", 0.5406, 0.0866, 0.6234], ["N", 0.8734, 0.916, 0.3158], ["O", 0.8958, 0.5455, 0.538], ["N", 0.7495, 0.1593, 0.6988], ["Sn", 0.9141, 0.2091, 0.7322], ["O", 0.3836, 0.4554, 0.1486], ["Sn", 0.8923, 0.2909, 0.4438], ["Sn", 0.6384, 0.0626, 0.7888], ["Ti", 0.8087, 0.4599, 0.6649], ["Sn", 0.1864, 0.7345, 0.7968], ["N", 0.31, 0.3891, 0.9219], ["O", 0.4387, 0.104, 0.3267], ["O", 0.6785, 0.9806, 0.9367], ["O", 0.1628, 0.3457, 0.4758], ["Sn", 0.3036, 0.7836, 0.4991], ["O", 0.1365, 0.0541, 0.0442], ["O", 0.9432, 0.766, 0.5838], ["Ti", 0.5364, 0.9151, 0.57], ["Ti", 0.6266, 0.4112, 0.4427], ["O", 0.174, 0.4909, 0.2362]]}, "structure_after_r2scan": {"lattice_angstrom": [[11.396, -0.235, -0.438], [-0.235, 11.637, -0.043], [-0.438, -0.043, 11.225]], "sites_fractional": [["Sn", 0.2615, 0.8361, 0.1917], ["O", 0.2805, 0.4931, 0.6425], ["O", 0.7004, 0.45, 0.7711], ["Sn", 0.4259, 0.2101, 0.669], ["O", 0.1346, 0.8866, 0.8679], ["O", 0.9323, 0.9349, 0.0372], ["O", 0.3128, 0.9619, 0.0798], ["Ti", 0.2321, 0.1165, 0.1336], ["O", 0.1348, 0.0544, 0.4835], ["O", 0.9784, 0.1, 0.8247], ["O", 0.6525, 0.9091, 0.7094], ["O", 0.3631, 0.4122, 0.3969], ["O", 0.9536, 0.4025, 0.3278], ["N", 0.5325, 0.2598, 0.5192], ["Ti", 0.1272, 0.6394, 0.2723], ["Sn", 0.9501, 0.8225, 0.1796], ["Ti", 0.4845, 0.7539, 0.9079], ["O", 0.3596, 0.9357, 0.5019], ["Sn", 0.806, 0.8265, 0.6699], ["Ti", 0.7822, 0.8662, 0.9588], ["O", 0.5442, 0.5931, 0.2628], ["Sn", 0.4459, 0.0259, 0.9939], ["Ti", 0.0272, 0.9829, 0.9172], ["Ti", 0.786, 0.8248, 0.4085], ["O", 0.7721, 0.677, 0.3412], ["O", 0.9667, 0.6264, 0.2672], ["O", 0.3465, 0.616, 0.4374], ["Ti", 0.8633, 0.544, 0.3595], ["N", 0.0401, 0.6242, 0.7519], ["O", 0.4624, 0.3586, 0.7635], ["O", 0.7428, 0.6555, 0.702], ["N", 0.7919, 0.7737, 0.0989], ["Sn", 0.5323, 0.9696, 0.2809], ["Sn", 0.6977, 0.5821, 0.8864], ["O", 0.5674, 0.0295, 0.1271], ["Ti", 0.5888, 0.6562, 0.622], ["O", 0.989, 0.1826, 0.3223], ["N", 0.3311, 0.6718, 0.8651], ["N", 0.7605, 0.3524, 0.5413], ["Ti", 0.277, 0.0437, 0.4047], ["Sn", 0.5885, 0.4358, 0.1743], ["O", 0.2492, 0.2065, 0.2976], ["Sn", 0.3696, 0.5106, 0.8003], ["Sn", 0.1045, 0.3119, 0.2866], ["Ti", 0.4126, 0.2566, 0.3742], ["Ti", 0.9926, 0.5156, 0.8668], ["O", 0.725, 0.4496, 0.3125], ["Sn", 0.6468, 0.7128, 0.1727], ["N", 0.103, 0.7531, 0.1415], ["O", 0.4577, 0.7611, 0.6074], ["Ti", 0.6641, 0.1439, 0.5307], ["Ti", 0.1587, 0.2029, 0.5661], ["Sn", 0.9424, 0.0455, 0.4381], ["O", 0.8674, 0.5742, 0.9278], ["Ti", 0.0348, 0.6588, 0.5858], ["O", 0.1465, 0.2823, 0.1154], ["O", 0.2939, 0.6505, 0.1967], ["O", 0.1893, 0.7769, 0.3572], ["O", 0.5948, 0.3253, 0.0442], ["O", 0.2476, 0.2094, 0.7026], ["N", 0.7736, 0.1401, 0.4172], ["O", 0.412, 0.845, 0.2927], ["N", 0.9305, 0.3922, 0.7561], ["O", 0.3601, 0.1746, 0.051], ["N", 0.4898, 0.1418, 0.8576], ["O", 0.6601, 0.7524, 0.8988], ["N", 0.9843, 0.1953, 0.5672], ["O", 0.5287, 0.6065, 0.7855], ["O", 0.1023, 0.5071, 0.9886], ["Ti", 0.2455, 0.4842, 0.4888], ["N", 0.1709, 0.7635, 0.6186], ["O", 0.595, 0.9938, 0.4559], ["Ti", 0.3873, 0.5575, 0.2852], ["O", 0.1198, 0.5806, 0.4582], ["O", 0.8286, 0.9475, 0.542], ["O", 0.6567, 0.8502, 0.2913], ["O", 0.2044, 0.9953, 0.2584], ["O", 0.6438, 0.5611, 0.0588], ["O", 0.3241, 0.1788, 0.5065], ["O", 0.4553, 0.8995, 0.8715], ["O", 0.8825, 0.864, 0.8287], ["O", 0.5468, 0.323, 0.3081], ["O", 0.5036, 0.7594, 0.0679], ["O", 0.5879, 0.5292, 0.5331], ["O", 0.6571, 0.7824, 0.5347], ["Sn", 0.4508, 0.291, 0.9416], ["Sn", 0.2326, 0.4293, 0.0732], ["O", 0.5153, 0.0588, 0.6464], ["N", 0.9112, 0.8997, 0.3353], ["O", 0.8964, 0.5394, 0.5212], ["N", 0.738, 0.1576, 0.6917], ["Sn", 0.9067, 0.2188, 0.7244], ["O", 0.3973, 0.4397, 0.1666], ["Sn", 0.8809, 0.2833, 0.4291], ["Sn", 0.6384, 0.0646, 0.7989], ["Ti", 0.8078, 0.4665, 0.663], ["Sn", 0.1816, 0.7417, 0.7986], ["N", 0.3205, 0.4026, 0.9284], ["O", 0.4244, 0.0978, 0.3242], ["O", 0.701, 0.9961, 0.9479], ["O", 0.1557, 0.3387, 0.4714], ["Sn", 0.2957, 0.7687, 0.5057], ["O", 0.1167, 0.0723, 0.0314], ["O", 0.9108, 0.7545, 0.5546], ["Ti", 0.5345, 0.9095, 0.5769], ["Ti", 0.6215, 0.3925, 0.4576], ["O", 0.1766, 0.4763, 0.2481]]}, "run_times": ["r²SCAN and HSE06 on the channel's crystal in our DFT code (4 atoms): 11 s on 16 vCPUs (Intel Xeon).", "melt, quench and vibrations of the glass with PET-MAD, 6 runs (107 atoms): 877 to 2,845 s each on 4 vCPUs (AMD EPYC, Intel Xeon).", "r²SCAN relaxation of the glass in our DFT code, 6 runs (107 atoms): 274 to 1,668 s each on 16 vCPUs (AMD EPYC, Intel Xeon).", "levels of the glass in our DFT code, once with HSE06 and twice with dielectric-dependent PBE0, 6 runs (107 atoms): 598 to 853 s each on 16 vCPUs (Intel Xeon).", "melt and quench of the insulator on the channel with PET-MAD, 10 runs (289 atoms): 1,271 to 1,899 s each on 16 vCPUs (AMD EPYC).", "r²SCAN relaxation of the stack in our DFT code, 10 runs (379 atoms): 464 to 1,783 s each on 16 vCPUs (AMD EPYC, Intel Xeon)."]}